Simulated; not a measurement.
{"formula": "Y6Mg5Zn", "space_group": "Cmmm", "property": "Bader charges", "method": {"name": "r²SCAN, with Bader's analysis of the density", "program": "our DFT code", "known_error": "In our tests on over 100 crystals, our DFT code's and VASP's mean charges of an element differed by 0.01 e in the median, and by about 0.3 e at most, in perchlorates, where our DFT code's match a calculation with all the electrons."}, "notes": ["Sites are numbered by element in the order of the structure's list, and are given only where an element's atoms differ by 0.05 e or more.", "A Bader charge is not an oxidation state: in a salt it's usually smaller, and in an alloy it also counts how the atoms share the space.", "Our own script averages the atoms' charges, and gives any maximum of the density on a bond between two like atoms of a non-metal or metalloid to those atoms.", "Electrons between the atoms, as in an electride, count as an atom's unless the density has a maximum there."], "values": {"mean_charges_e": {"Y": 1.09, "Mg": -0.91, "Zn": -2.01}, "charges_of_unlike_sites_e": {"Y1": 1.15, "Y2": 1.06, "Mg1": -1.0, "Mg2": -0.87, "Mg3": -0.9}, "mean_basin_volumes_Å3": {"Y": 22.6, "Mg": 30.2, "Zn": 35.4}}, "structure": {"cell": {"a": 5.324, "b": 16.002, "c": 7.56}, "sites": [["Y", "4k", 0, 0, 0.262], ["Y", "8n", 0, 0.3395, 0.2565], ["Mg", "2b", 0.5, 0, 0], ["Mg", "4i", 0, 0.1693, 0], ["Mg", "4j", 0, 0.1734, 0.5], ["Zn", "2c", 0.5, 0, 0.5]], "relaxed_in": "r²SCAN", "starting_structure": "a calculated one from the Alexandria database"}, "ground_state": {"method": "r²SCAN", "program": "our DFT code", "energy_above_hull_meV_per_atom": 14, "magnetic_order": "none"}, "run_times": {"this_property": ["Our DFT code, r²SCAN single point with Bader charges (12 atoms, 320 k-points): 14 s on 16 vCPUs (AMD EPYC)."]}}